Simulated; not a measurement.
{"formula": "Ca3Ge4", "space_group": "P6_3/m", "property": "point defect", "of": {"defect": "P on Ge's site", "site": ["Ge", "2d", "2/3", "1/3", 0.25]}, "method": {"name": "HSE06 supercell at one k-point, with the atoms held where r²SCAN left them after a search in PBEsol, and corrected for its size", "program": "VASP 6.6.1, with our DFT code for the band gap and the permittivities, and pydefect 0.10.1 for the correction"}, "notes": ["Only the nearest neighbours are listed, so longer bonds may be left out."], "caution": "Some of these results are doubtful; see the notes after them.", "structure": {"cell": {"a": 8.711, "c": 15.166}, "sites": [["Ca", "2a", 0, 0, 0.25], ["Ca", "2b", 0, 0, 0], ["Ca", "2c", "1/3", "2/3", 0.25], ["Ca", "12i", 0.0914, 0.4252, 0.5997], ["Ge", "2d", "2/3", "1/3", 0.25], ["Ge", "4f", "1/3", "2/3", 0.0526], ["Ge", "6h", 0.3697, 0.0563, 0.25], ["Ge", "12i", 0.0897, 0.3462, 0.1049]], "relaxed_in": "r²SCAN", "starting_structure": "a calculated one from the Materials Project"}, "values": {"host_band_gap_eV": 0.7, "stable_charges": [1, 0], "transition_levels": [{"charges": "+1/0", "above_valence_band_eV": null, "below_conduction_band_eV": null}]}, "ground_state": {"method": "r²SCAN", "program": "our DFT code", "energy_above_hull_meV_per_atom": 13, "magnetic_order": "none"}, "notes_on_the_results": {"notes": ["Charges from +1 to −1 were calculated, in a supercell of 126 atoms whose images lie 15.1 Å apart. There, at one mean-value k-point, away from Γ, VASP relaxed 13 defect structures with PBEsol, and then, with r²SCAN, the best at each charge that the defect held. A relaxation stops, often at its first step in the second functional, once it is predicted to gain under 4 meV more in the first or 8 meV in the second, and that gain is counted. One that runs out of steps may have up to 50 meV left. The size correction (after Kumagai and Oba) uses a static permittivity of 26 to 30 by axis, from our DFT code's perturbation theory with r²SCAN. That functional gives this crystal a direct gap of only 0.53 eV, so the permittivity is a rough one, from a coarse k-mesh that avoids the points of high symmetry. Of three sites it is on the one that is lowest at a charge of +1, by 0.01 and 0.17 eV in PBEsol. Its other charges were started only there, and on another site its levels may differ. Of the four sites that Ge has, only three were calculated.", "VASP then ran HSE06 on three of the defect's structures and on the perfect cell, with the atoms held. Those are the states that were stable in r²SCAN or might become so, and the hybrid hasn't tested any other charge. The valence-band top is the perfect cell's highest level, moved by r²SCAN's step from its k-point to the true top, and the gap of 0.7 eV is HSE06's by our DFT code.", "A carrier is widely spread in the hybrid. In so small a cell its exchange with itself and the size correction then make its level too deep, so that isn't settled.", "A charge of −1 isn't counted, since its last carriers are probably the band's own, which only so small a cell holds near the defect.", "As the Fermi level rises through the gap, the defect's charge seems to go from +1 to 0, then −1. (+1/0) isn't settled, and came out 0.49 eV above the valence-band top and 0.21 eV below the conduction-band bottom. (0/−1) isn't settled, and came out 0.58 eV above the valence-band top and 0.12 eV below the conduction-band bottom.", "Counting from the valence-band top, the study from r²SCAN's energies, in the same gap, has (+1/0) at 0.55 eV.", "At a charge of +1, it has 3 Ge at 2.49 Å, where Ge had 3 Ge at 2.50 Å. At a charge of 0, with one unpaired electron, it has 3 Ge at 2.48 Å, where Ge had 3 Ge at 2.50 Å. At a charge of −1, it has 3 Ge at 2.48 Å, where Ge had 3 Ge at 2.50 Å.", "At a charge of 0 and −1 a carrier has a wide orbital, which in so small a cell gains up to 0.04 eV too much by exchange with itself, so it may be bound that much less.", "At a charge of −1 the extra electrons spread widely from each of the search's usual starting structures that settled in PBEsol, whose conduction band lies too low. So four distorted starting structures were relaxed again at a k-point where that band lies 0.17 eV higher. None gave a settled structure with those electrons localised in the gap. A DX centre isn't ruled out.", "The remaining notes are on the crystal's structure and ground state.", "Learned potentials relaxed some other structures of this formula and put them higher, and DFT didn't calculate them, so one may still be lower.", "In r²SCAN, a gap as narrow as this crystal's is often half the real one, or less."], "on_the_method": {"known_error": "Twenty donors' levels were 0.13 eV from measured ones on average, but the eight deeper than 0.1 eV were 0.3 off and the worst 1.2."}}, "run_times": {"this_property": ["Our DFT code, r²SCAN single point (42 atoms, 18 k-points): 36 s on 4 vCPUs (Intel Xeon).", "Our DFT code, HSE06 single point with band energies (42 atoms, 2×2×2 k-mesh, bands at 3 k-points): 6.2 min on 32 vCPUs (Intel Xeon).", "Our DFT code, r²SCAN single point with band energies (42 atoms, 32 k-points, bands at 4 k-points): 17 s on 16 vCPUs (AMD EPYC).", "Our DFT code, r²SCAN DFPT permittivity and Born charges with their ground state (42 atoms, 18 k-points): 22 min on 16 vCPUs (AMD EPYC).", "Our DFT code, r²SCAN DFPT Γ-point phonons with their ground state (42 atoms, 18 k-points): 5.1 h on 16 vCPUs (AMD EPYC).", "pydefect, finite-size charge corrections, 14 runs: 2 to 4 s each on 4 vCPUs, summing to 43 s.", "Its runs, timed or not, include those on the perfect crystal, and the semilocal search for the defect's structures."]}}